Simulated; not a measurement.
{"formula": "Cs3AuCl", "space_group": "P2_1/m", "property": "plasma frequency and Fermi velocity", "method": {"name": "r²SCAN+rVV10", "program": "The DFT code and BoltzTraP2 26.3.1", "known_error": "In our tests on 28 metals, its plasma frequencies missed the measured ones by 13% in the median and were mostly too high, most of all in the magnets Fe and FeSn, at 1.7 and 2.6 times the measured."}, "notes": ["BoltzTraP2 interpolated the bands from 2129 irreducible k-points. The sums over the Fermi surface are at 300 K, without spin–orbit coupling. The plasma frequency is Drude's, unscreened. All electrons are taken to have one mean free path λ, which isn't calculated. Correlations that make electrons heavier are left out.", "These are the figures of the magnetic order that is given, and can change much with that order."], "caution": "Some of these results are doubtful; see the notes after them.", "values": {"plasma_frequency_eV": 0.2, "rms_fermi_velocity_1e5_m_per_s": 1.33, "resistivity_times_mean_free_path_1e-16_ohm_m2": null, "lowest_plasma_frequency_eV": 0.17, "highest_plasma_frequency_eV": 0.25, "resistivity_times_mean_free_path_along_best_axis_1e-16_ohm_m2": null, "resistivity_times_mean_free_path_along_worst_axis_1e-16_ohm_m2": null}, "structure": {"cell": {"a": 8.593, "b": 4.863, "c": 13.285, "beta": 102.83}, "sites": [["Cs", "2e", 0.0207, 0.25, 0.3432], ["Cs", "2e", 0.2629, 0.25, 0.9929], ["Cs", "2e", 0.4674, 0.25, 0.6545], ["Au", "2e", 0.6343, 0.25, 0.1751], ["Cl", "2e", 0.7557, 0.25, 0.5061]], "relaxed_in": "r²SCAN+rVV10", "starting_structure": "a calculated one from the Alexandria database"}, "ground_state": {"method": "r²SCAN+rVV10", "program": "dft", "energy_above_hull_meV_per_atom": 75, "magnetic_order": "antiferromagnetic"}, "notes_on_the_results": {"notes": ["The plasma frequency is 0.25 eV at 2° from the normal to the ab plane, 0.18 at 2° from a and 0.17 along b, with a root mean square of 0.20. On their own k-mesh, these sums have 0.047 states per eV and atom at the Fermi level.", "The resistivity times λ is 1300 × 10⁻¹⁶ Ω m² at 3° from the normal to the ab plane, 2300 at 3° from a and 2600 along b, with a harmonic mean of 1900. A product of over 999 isn't given as a value, since it is only rough, and the k-mesh's noise can make it far too low.", "A plasma frequency under 0.2 eV may be mostly the k-mesh's noise.", "In this method it has few carriers, whose number rests on a slight overlap of the bands, so these figures are only rough.", "The remaining notes are on the crystal's structure and ground state.", "Each spin is spread over several atoms or lies between them. The spin density's absolute value adds up to 0.53 μB per formula unit, and the moments within atomic spheres, without their signs, to 0.02. The state that counts as parallel spins has a net moment of 0.58 μB per formula unit. DFT often gives a metal weak moments that the real one lacks, so this one's may not be real.", "In its magnetic order, a distortion strains the crystal by up to 0.7% and shifts atoms by up to 0.07 Å, which is averaged out in the structure that is given.", "The ground state's bands, in r²SCAN+rVV10, touch or overlap only slightly, and that functional can close a real gap.", "The ground state leaves out spin–orbit coupling, which would change its few states at the Fermi level.", "A further run with spin–orbit coupling ended with markedly other moments than the ground state's, which may or may not be the coupling's doing.", "Another opposed order of its spins, which wasn't relaxed, may lie as low, and would have somewhat different moments and bands."]}, "run_times": {"this_property": ["r²SCAN+rVV10 single point with band energies, 13 runs (20 atoms, 90 k-points, spin-polarised): from 2.6 min (bands at 114 k-points) to 12 min (bands at 533 k-points) on 16 vCPUs (Intel Xeon), summing to 91 min.", "BoltzTraP2, band interpolation and Boltzmann transport, 5 runs (20 atoms, 12 bands): from 2 s (38 irreducible k-points) to 32 s (2,129 irreducible k-points) on 16 vCPUs (AMD EPYC), summing to 51 s.", "Together these used 24 vCPU-hours."]}}